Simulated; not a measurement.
{"series": "RhCp(CO)2* + O* → Rh(CO)2* + cyclo[CH(O)CHCHCHCH]* (Cp is cyclopentadienyl, C5H5) on Rh(211)", "what_changes": "the layer that covers the face", "about": "These values are gathered from the members' own records, and the series may have further members that aren't given here. A pair of members is compared in the methods that have both. The methods disagree on it if two put it in opposite orders, each by more than any stated margin, and it's otherwise too close to tell if one is within that margin. Signs are counted likewise. A percentage is null where the mean size is within the margin. Agreement between methods doesn't show that they're right.", "quantities": [{"quantity": "the top above the reactants, in eV", "methods_and_checks": ["Plane-wave PAW DFT. rev-vdW-DF2 made the structures and vibrations, from starts that learned potentials proposed, and r²SCAN+rVV10, optB88-vdW and RPBE are single points on those structures. optB88-vdW is close kin to rev-vdW-DF2, so their agreement shows little. RPBE has no dispersion, so it binds large fragments too weakly, to the slab and to each other. A star marks what is adsorbed. Energies are electronic, with no zero-point energy unless they say so. PET-MAD ran with D3 dispersion. A covered cell keeps its whole layer, and no barrier to getting through that is counted. Against 15 barriers of small molecules on Ru, Rh, Ir and NiAl, derived from measurements (three are those of functionals that match molecular beams, one of them RPBE), the mean absolute error was 0.41 eV (46% of the mean size) in rev-vdW-DF2, 0.50 (55%) in r²SCAN+rVV10, 0.35 (39%) in optB88-vdW and 0.16 (18%) in RPBE. On average rev-vdW-DF2 put the 7 from the gas 0.56 eV (77%) too low, the 5 splittings on the surface 0.29 eV (31%) too low and the 3 recombinations 0.28 eV (22%) too high. In rev-vdW-DF2, 29 differences between them of over 0.2 eV (0.87 on average) were 58% off, and 86% had the right sign. So rev-vdW-DF2 missed our pass mark (0.2 eV and 25%, with differences under 50% off and 85% right in sign). RPBE met it. Trends between faces are barely tested. No measured case had a halogen, a precursor or a large ligand, or was on Mo or a silicide. That check is of clean faces. Among spectators only two values were checked, water's binding among O on Ru and CO's barrier to burning among O on Rh (with 0.44 of a layer, against the measured 0.5), and the mean absolute error was 0.18 eV (20% of the mean size) in rev-vdW-DF2, 0.33 (37%) in r²SCAN+rVV10, 0.18 (21%) in optB88-vdW and 0.27 (30%) in RPBE. These are too few for a pass."], "members": [{"member": "none", "rev-vdW-DF2": 1.86, "r²SCAN+rVV10": 1.96, "optB88-vdW": 1.78, "RPBE": 1.95}, {"member": "O*, 14 in the cell, or 7.9 a nm²", "note": "The Rh–C distance is already 2.54 Å in the minimum before this saddle, which is past what counts as a bond. Its own record lists doubts. ", "rev-vdW-DF2": 1.41, "r²SCAN+rVV10": 1.51, "optB88-vdW": 1.31, "RPBE": 1.68}], "agreement": {"margin": 0.05, "all methods but RPBE": {"on_each_member's_sign": {"agree": 2, "disagree": 0}, "on_each_pair's_order": {"agree": 1, "disagree": 0}}, "all methods": {"on_each_member's_sign": {"agree": 2, "disagree": 0}, "on_each_pair's_order": {"agree": 1, "disagree": 0}}, "r²SCAN+rVV10 against rev-vdW-DF2": {"on_each_member's_sign": {"agree": 2, "disagree": 0}, "on_each_pair's_order": {"agree": 1, "disagree": 0}, "mean_difference": 0.1, "mean_absolute_difference_as_percent_of_the_mean_size": 6.1, "mean_absolute_difference_in_changes_between_members_as_percent_of_their_mean_size": 0.0}, "optB88-vdW against rev-vdW-DF2": {"on_each_member's_sign": {"agree": 2, "disagree": 0}, "on_each_pair's_order": {"agree": 1, "disagree": 0}, "mean_difference": -0.09, "mean_absolute_difference_as_percent_of_the_mean_size": 5.5, "mean_absolute_difference_in_changes_between_members_as_percent_of_their_mean_size": 4.4}, "RPBE against rev-vdW-DF2": {"on_each_member's_sign": {"agree": 2, "disagree": 0}, "on_each_pair's_order": {"agree": 1, "disagree": 0}, "mean_difference": 0.18, "mean_absolute_difference_as_percent_of_the_mean_size": 11.0, "mean_absolute_difference_in_changes_between_members_as_percent_of_their_mean_size": 40.0}}}]}